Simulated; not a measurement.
{"material": "amorphous SiO₂/largely crystalline HfO₂ with an oxide layer of 50% Li and 50% Sr", "family": "dipole layers between amorphous silica and largely crystalline hafnia", "design": {"dopant": "Sr", "codopant": "Li", "share": 50}, "added_cations_1e14_per_cm2": {"Li": 3.63, "Sr": 3.63}, "method": "Learned potentials made this structure. NEP89 quenched the two films, and PET-MAD relaxed them, and then, with every mass set to 25 u, melted the middle of the stack at 5000 K, held it at 3200 K for 4.5 ps, cooled it to 1400 K in 9 ps and then to 100 K, and relaxed it. r²SCAN at 500 eV (PAW, Γ point, dipole correction) then relaxed it for up to 12 steps, towards 0.12 eV/Å. Atoms tagged 0 stayed where the potentials put them, and those tagged 2 moved as one body. The undoped stacks' and crystalline oxides' values were calculated beforehand in the DFT code, with the same PAW files. A threshold shift is the vacuum step of a blank, which is the same stack with a layer of HfO₂, less this stack's.", "check_against_measurements": "This method missed its check: for six elements, differences between mean shifts were 0.32 V off, where 0.25 was allowed and predicting no change gives 0.44. That supports a large change's direction, and not its size. The other quantities are unchecked. No measured shift was compared for Li. Measured with Sr alone, in other stacks: the most negative of five caps of unknown dose (Kirsch et al., Applied Physics Letters, 2008), whose shifts were 0.25 to 0.6 V in size (Sivasubramani et al., VLSI Symposium 2007).", "limits": "There is no silicon channel, gate metal or fixed charge, and the layer was put at the interface by hand. The potentials have no explicit long-range electrostatics. PET-MAD's energies favour large dipoles more than r²SCAN's do, so it probably exaggerates differences between layers. The slab's free faces can set its gap. The melt's height is fixed by an assumed volume for each oxide, which the added thickness mostly repeats.", "note": "This is one small glass. Its step scatters from glass to glass by 0.6 to 1.2 V, depending on the layer, so only the mean of many is a prediction. A state's shares are as the DFT code divides it among the atoms, and another division would give other shares.", "zero_of_the_shifts": "The blank only adds HfO₂ to HfO₂, which should shift nothing, yet its vacuum step lies 0.26 ± 0.05 V from that of the stack with no layer, for an unknown cause. So the zero of these shifts is unsure by about that much, and those from the blank were mostly more negative than the measured ones.", "threshold_shift_of_all_cells_V": {"mean": -0.884, "standard_error": 0.082, "cells": 128, "mean_from_the_stack_with_no_layer": -0.619}, "r2SCAN": {"vacuum_step_hafnia_less_silica_eV": -0.498, "slab_gap_eV": 4.282, "highest_filled_state_shares": {"Si": 0.0, "O": 0.95, "Hf": 0.05, "Sr": 0.0, "Li": 0.0}, "lowest_empty_state_shares": {"Si": 0.0, "O": 0.38, "Hf": 0.62, "Sr": 0.0, "Li": 0.0}, "threshold_shift_V": -1.904, "largest_force_left_eV_per_angstrom": 0.068, "dopants": {"Li": {"effective_coordination_number": 2.65, "oxygen_bond_angstrom": 1.923, "share_of_its_oxygens_on_Si": 0.92, "share_of_its_oxygens_on_Hf": 0.25}, "Sr": {"effective_coordination_number": 5.09, "oxygen_bond_angstrom": 2.485, "share_of_its_oxygens_on_Si": 0.39, "share_of_its_oxygens_on_Hf": 0.74}}, "Si_O_Si_bridges": 41, "oxygens_on_one_Si": 14, "O_O_bonds": 0}, "structure_from_the_learned_potentials": {"cell_angstrom": [10.5, 10.5, 28.0], "elements": "Si O O O O O Si Si Si O O Si O O O O Si O Si O O Si Si O O O Si O O Si O O Si Si O Si O Si O O Si Si Si O O O O O Si O O O O O O O O O Si O O O Si O Si O Si O O O Si O Hf Hf Hf O O O O O O O O O O O O Hf Hf Hf O O Hf Hf Hf O Hf Hf O Hf Hf O O O O O Hf O O O Hf Hf O Hf O O O Hf O Hf O O O O O O O O Hf O O O O O O Hf Hf Hf O Hf O O O O Sr Li Li O O O O Sr O O Li Sr Sr Li", "tags": "11100010111010010101100000010100011110001100100101010010101101101001010122221122211221111112112221212121112211112111221221111222221221212221112211111111111111", "positions_angstrom": [[8.034, 4.708, 11.053], [8.927, 5.286, 9.792], [4.16, 10.328, 9.749], [1.648, 9.165, 5.51], [3.771, 7.743, 5.132], [7.476, 1.032, 5.773], [0.291, 9.466, 10.986], [8.667, 5.42, 8.186], [6.5, 5.621, 13.257], [10.089, 5.157, 14.614], [6.948, 3.695, 10.396], [5.131, 8.196, 5.919], [7.487, 8.741, 16.328], [7.151, 5.95, 8.066], [3.136, 3.356, 7.075], [7.569, 4.979, 14.294], [9.757, 3.975, 6.164], [8.934, 4.072, 12.244], [4.71, 3.02, 7.047], [4.616, 2.685, 11.27], [1.97, 4.379, 9.18], [0.182, 9.459, 6.126], [2.316, 7.725, 5.828], [6.136, 0.165, 7.795], [9.752, 8.157, 5.788], [8.655, 4.036, 7.352], [6.038, 0.501, 6.235], [1.103, 6.902, 17.147], [9.465, 2.635, 5.358], [1.831, 4.269, 10.829], [4.958, 1.707, 6.109], [1.26, 6.576, 5.409], [10.224, 6.617, 5.974], [3.517, 9.106, 10.652], [1.956, 9.487, 11.083], [5.784, 2.605, 10.087], [5.964, 6.953, 13.94], [5.891, 5.716, 7.077], [1.317, 1.88, 8.377], [0.708, 3.971, 6.881], [5.866, 10.278, 9.361], [4.059, 3.783, 12.418], [0.189, 0.71, 8.536], [9.818, 6.382, 7.545], [7.521, 9.005, 12.813], [0.458, 9.828, 7.702], [9.933, 0.17, 5.41], [6.39, 1.127, 10.166], [9.016, 1.282, 6.126], [10.465, 0.297, 10.069], [6.062, 6.858, 5.903], [10.078, 9.936, 12.422], [9.345, 1.273, 7.747], [4.539, 5.926, 7.969], [3.499, 7.72, 9.784], [2.402, 7.455, 7.438], [10.201, 8.044, 10.683], [9.585, 5.311, 5.235], [8.959, 4.154, 13.952], [5.368, 4.522, 13.009], [4.741, 8.423, 7.49], [4.361, 8.978, 12.009], [7.429, 10.237, 15.694], [5.104, 2.772, 8.592], [8.984, 9.214, 13.464], [5.697, 9.625, 5.412], [1.774, 3.389, 7.946], [1.749, 2.709, 11.197], [5.662, 4.224, 6.477], [3.264, 3.264, 13.746], [3.788, 7.325, 8.245], [6.508, 8.959, 9.868], [4.468, 4.451, 22.428], [7.968, 9.703, 22.446], [6.217, 1.786, 21.332], [7.968, 0.671, 21.054], [2.389, 6.17, 14.72], [6.099, 10.416, 14.783], [6.219, 8.409, 22.816], [4.469, 3.198, 20.843], [7.971, 8.453, 20.861], [6.361, 6.917, 19.144], [9.224, 2.691, 14.419], [6.215, 5.598, 22.861], [6.214, 0.352, 22.868], [2.659, 2.32, 19.164], [8.837, 10.32, 14.732], [5.516, 8.839, 13.582], [8.083, 8.021, 18.276], [4.436, 9.581, 18.9], [6.751, 9.608, 18.842], [4.468, 0.67, 21.046], [4.482, 6.268, 18.576], [3.02, 4.364, 15.564], [4.467, 9.705, 22.443], [0.967, 0.672, 21.047], [0.967, 4.452, 22.434], [0.761, 2.792, 18.48], [4.47, 8.45, 20.86], [7.94, 0.692, 18.688], [7.966, 4.45, 22.432], [9.593, 7.925, 14.161], [2.718, 0.355, 22.864], [9.754, 7.261, 19.251], [7.738, 0.919, 16.747], [6.413, 1.937, 19.189], [2.719, 7.041, 21.341], [9.714, 3.159, 22.807], [1.458, 4.039, 16.695], [4.067, 2.958, 16.526], [4.508, 2.577, 18.438], [1.021, 8.362, 18.674], [9.721, 8.411, 22.817], [10.349, 5.483, 16.656], [8.536, 6.388, 17.032], [9.923, 4.265, 18.16], [7.968, 5.926, 21.048], [9.717, 1.789, 21.336], [4.533, 0.643, 17.767], [9.719, 7.042, 21.342], [2.719, 5.599, 22.861], [1.289, 0.445, 14.588], [0.7, 1.422, 17.122], [9.606, 9.523, 18.022], [5.246, 4.448, 18.535], [2.719, 3.159, 22.799], [0.963, 3.199, 20.85], [9.719, 0.354, 22.868], [2.718, 1.788, 21.33], [7.967, 3.199, 20.846], [9.62, 1.754, 19.243], [9.717, 5.599, 22.862], [0.969, 5.924, 21.047], [3.882, 8.776, 14.772], [0.968, 8.449, 20.86], [2.924, 7.597, 16.047], [0.968, 9.706, 22.442], [6.218, 7.041, 21.34], [6.216, 3.157, 22.801], [0.208, 10.424, 16.06], [2.686, 6.926, 19.271], [2.508, 9.655, 19.141], [4.469, 5.924, 21.043], [2.718, 8.411, 22.814], [7.65, 4.584, 18.819], [3.04, 1.569, 10.436], [7.665, 8.191, 10.972], [7.237, 5.942, 11.797], [1.663, 9.191, 16.678], [4.357, 8.14, 17.548], [3.212, 4.853, 11.547], [3.565, 0.687, 15.535], [3.899, 5.83, 16.692], [0.704, 5.288, 11.244], [0.102, 6.434, 9.934], [0.839, 6.762, 13.009], [0.334, 1.815, 12.919], [8.102, 7.152, 15.308]]}, "structure_after_r2SCAN": {"cell_angstrom": [10.5, 10.5, 28.0], "elements": "Si O O O O O Si Si Si O O Si O O O O Si O Si O O Si Si O O O Si O O Si O O Si Si O Si O Si O O Si Si Si O O O O O Si O O O O O O O O O Si O O O Si O Si O Si O O O Si O Hf Hf Hf O O O O O O O O O O O O Hf Hf Hf O O Hf Hf Hf O Hf Hf O Hf Hf O O O O O Hf O O O Hf Hf O Hf O O O Hf O Hf O O O O O O O O Hf O O O O O O Hf Hf Hf O Hf O O O O Sr Li Li O O O O Sr O O Li Sr Sr Li", "tags": "11100010111010010101100000010100011110001100100101010010101101101001010122221122211221111112112221212121112211112111221221111222221221212221112211111111111111", "positions_angstrom": [[8.111, 4.694, 11.018], [9.005, 5.273, 9.764], [4.26, 10.34, 9.713], [1.648, 9.165, 5.51], [3.771, 7.743, 5.132], [7.476, 1.032, 5.773], [0.427, 9.428, 10.895], [8.667, 5.42, 8.186], [6.636, 5.682, 13.204], [10.303, 5.124, 14.496], [7.028, 3.704, 10.322], [5.131, 8.196, 5.919], [7.731, 8.784, 16.195], [7.151, 5.95, 8.066], [3.136, 3.356, 7.075], [7.733, 5.061, 14.223], [9.757, 3.975, 6.164], [8.999, 4.032, 12.193], [4.71, 3.02, 7.047], [4.751, 2.671, 11.254], [1.956, 4.395, 9.168], [0.182, 9.459, 6.126], [2.316, 7.725, 5.828], [6.136, 0.165, 7.795], [9.752, 8.157, 5.788], [8.655, 4.036, 7.352], [6.038, 0.501, 6.235], [1.464, 6.954, 16.942], [9.465, 2.635, 5.358], [1.911, 4.232, 10.82], [4.958, 1.707, 6.109], [1.26, 6.576, 5.409], [10.224, 6.617, 5.974], [3.621, 9.123, 10.612], [2.077, 9.562, 10.988], [5.871, 2.602, 10.041], [6.111, 7.027, 13.866], [5.891, 5.716, 7.077], [1.317, 1.88, 8.377], [0.708, 3.971, 6.881], [5.947, 10.278, 9.354], [4.204, 3.806, 12.348], [0.189, 0.71, 8.536], [9.818, 6.382, 7.545], [7.703, 9.014, 12.666], [0.458, 9.828, 7.702], [9.933, 0.17, 5.41], [6.5, 1.133, 10.123], [9.016, 1.282, 6.126], [10.487, 0.289, 10.064], [6.062, 6.858, 5.903], [10.277, 9.814, 12.354], [9.345, 1.273, 7.747], [4.539, 5.926, 7.969], [3.546, 7.716, 9.786], [2.402, 7.455, 7.438], [10.393, 8.005, 10.519], [9.585, 5.311, 5.235], [9.098, 4.178, 13.903], [5.481, 4.596, 12.961], [4.741, 8.423, 7.49], [4.484, 9.004, 11.943], [7.684, 10.279, 15.554], [5.104, 2.772, 8.592], [9.15, 9.141, 13.367], [5.697, 9.625, 5.412], [1.774, 3.389, 7.946], [1.838, 2.671, 11.164], [5.662, 4.224, 6.477], [3.432, 3.257, 13.654], [3.788, 7.325, 8.245], [6.6, 8.954, 9.831], [4.887, 4.492, 22.199], [8.387, 9.744, 22.217], [6.637, 1.828, 21.102], [8.387, 0.712, 20.825], [2.704, 6.242, 14.539], [6.368, 10.475, 14.629], [6.638, 8.45, 22.587], [4.888, 3.239, 20.614], [8.391, 8.494, 20.632], [6.758, 6.962, 18.931], [9.281, 2.709, 14.392], [6.635, 5.639, 22.632], [6.634, 0.393, 22.638], [3.074, 2.379, 18.943], [9.087, 10.291, 14.584], [5.717, 8.921, 13.47], [8.431, 8.077, 18.117], [4.859, 9.652, 18.677], [7.107, 9.676, 18.69], [4.887, 0.712, 20.817], [4.881, 6.326, 18.352], [3.354, 4.434, 15.412], [4.886, 9.746, 22.214], [1.386, 0.713, 20.818], [1.387, 4.493, 22.205], [1.171, 2.861, 18.281], [4.889, 8.491, 20.631], [8.36, 0.72, 18.49], [8.385, 4.492, 22.203], [9.675, 7.803, 14.025], [3.137, 0.396, 22.635], [10.167, 7.356, 19.022], [8.046, 0.977, 16.566], [6.816, 1.998, 18.967], [3.138, 7.082, 21.112], [10.133, 3.2, 22.578], [1.805, 4.113, 16.539], [4.424, 3.036, 16.322], [4.919, 2.624, 18.218], [1.45, 8.406, 18.483], [10.14, 8.452, 22.588], [10.674, 5.544, 16.513], [8.866, 6.43, 16.89], [10.306, 4.34, 18.018], [8.388, 5.967, 20.819], [10.136, 1.83, 21.106], [4.914, 0.699, 17.523], [10.138, 7.083, 21.113], [3.139, 5.64, 22.632], [1.433, 0.486, 14.373], [1.18, 1.481, 16.911], [9.87, 9.658, 17.833], [5.631, 4.51, 18.288], [3.138, 3.2, 22.57], [1.382, 3.24, 20.621], [10.138, 0.395, 22.639], [3.137, 1.829, 21.101], [8.386, 3.24, 20.617], [10.038, 1.811, 19.009], [10.137, 5.64, 22.633], [1.388, 5.965, 20.818], [4.108, 8.925, 14.647], [1.387, 8.49, 20.631], [3.25, 7.651, 15.881], [1.387, 9.747, 22.213], [6.638, 7.082, 21.111], [6.636, 3.198, 22.572], [0.474, 10.501, 15.935], [3.066, 6.971, 19.032], [2.925, 9.706, 18.925], [4.888, 5.965, 20.814], [3.137, 8.452, 22.585], [8.019, 4.583, 18.623], [3.145, 1.503, 10.528], [7.799, 8.169, 10.875], [7.344, 5.959, 11.726], [1.936, 9.258, 16.486], [4.744, 8.194, 17.34], [3.33, 4.826, 11.446], [3.704, 0.82, 15.385], [4.262, 5.9, 16.482], [0.782, 5.232, 11.276], [0.232, 6.337, 9.879], [1.036, 6.785, 12.946], [0.267, 1.773, 12.78], [8.268, 7.12, 15.224]]}, "run_times": ["melt and quench of 2 cells with the learned potential PET-MAD, 64 runs (158 atoms): 2,682 to 5,552 s each on 4 vCPUs (AMD EPYC, Intel Xeon).", "r²SCAN relaxation, 128 runs (158 atoms): 75 to 1,528 s each on 16 vCPUs (AMD EPYC, Intel Xeon).", "HSE06 single point, 4 runs (158 atoms): 374 to 922 s each on 16 vCPUs (AMD EPYC, Intel Xeon)."]}